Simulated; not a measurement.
{"formula": "Ca2MnPt4Ge3", "space_group": "P-4m2", "property": "orbital make-up of the electronic states", "method": {"name": "r²SCAN, with Löwdin's projections of the states", "program": "our DFT code", "known_error": "In our tests on 61 crystals, our DFT code and VASP agreed within 0.05 eV on a centre and 1 point on a share nine times in ten, but another choice of orbitals often changes a share by 10 to 60% of itself, and typically moves a centre by 0.1 eV, or by 0.3 for an early metal's d and 0.7 for a metal's p."}, "notes": ["Our DFT code projects the states on free atoms' orbitals, made orthogonal by Löwdin's method, and our own script averages over energy, so counts and shares are approximate.", "A shell's centre is the mean energy of the middle 80% of its filled states, over all its element's atoms, and its marks are the means around their 10% and 90% points. Its count includes its share of the bonds, so a formally empty shell has one too.", "Energies are from the Fermi level, and states are counted down to −12 eV, or −17 for Ge 4s and Ge 4p. A shell may have gaps between its marks, so its centre is a mean and needn't be a level. Weight in a distant band can pull a mark far out, and the centre too.", "Densities of states are of both spins, and are converged to about 5%, except beside narrow peaks and in dips. Those at the Fermi level are averaged over about 0.1 eV, so beside a steep edge they take in its tail.", "The rest of the states lies in shells that aren't named, such as most elements' outer s, or in no orbital, as between the atoms. Most metals' empty p shells aren't projected on, so their neighbours' counts and shares take in part of that weight.", "The empty d shell of Ca is projected on for the shares, and not for the counts.", "The d shell of Ca is wide enough to take in part of the neighbours' states, so its weight at the Fermi level can be too high.", "These states are calculated without spin–orbit coupling, which would split Pt 5d.", "The remaining notes are on the crystal's structure and ground state.", "r²SCAN can give a metal moments that are too large, or that the real one lacks, and can choose the wrong order."], "values": {"filled_shells": {"Mn 3d": {"electrons_per_atom": 5.5, "centre_eV": -3.37, "lower_mark_eV": -5.0, "upper_mark_eV": -1.7}, "Pt 5d": {"electrons_per_atom": 9.1, "centre_eV": -3.93, "lower_mark_eV": -5.7, "upper_mark_eV": -2.1}, "Ge 4s": {"electrons_per_atom": 1.5, "centre_eV": -9.33, "lower_mark_eV": -10.9, "upper_mark_eV": -2.6}, "Ge 4p": {"electrons_per_atom": 3.2, "centre_eV": -3.93, "lower_mark_eV": -6.4, "upper_mark_eV": -0.6}}, "states_at_the_fermi_level_per_eV_per_atom": 0.54, "mean_states_per_eV_per_atom_in_ranges_from_the_fermi_level": {"−1.5 to 0 eV": 0.4, "−0.3 to 0 eV": 0.55, "0 to 0.3 eV": 0.49, "0 to 1.5 eV": 0.47}, "shares_at_the_fermi_level_percent": {"Ge 4p": 31, "Pt 5d": 29, "Ca 3d": 14, "Mn 3d": 7, "Ge 4s": 3, "the rest": 17}, "states_at_the_fermi_level_per_eV_per_atom_of_its_element": {"Ca 3d": 0.38, "Mn 3d": 0.36, "Pt 5d": 0.39, "Ge 4s": 0.049, "Ge 4p": 0.55}}, "structure": {"cell": {"a": 4.227, "c": 10.468}, "sites": [["Ca", "2g", 0, 0.5, 0.2526], ["Mn", "1a", 0, 0, 0], ["Pt", "1c", 0.5, 0.5, 0.5], ["Pt", "1d", 0, 0, 0.5], ["Pt", "2g", 0, 0.5, 0.8636], ["Ge", "1b", 0.5, 0.5, 0], ["Ge", "2g", 0, 0.5, 0.632]], "relaxed_in": "r²SCAN", "starting_structure": "a calculated one from the Alexandria database"}, "ground_state": {"method": "r²SCAN", "program": "our DFT code", "energy_above_hull_meV_per_atom": 26, "magnetic_order": "antiferromagnetic"}, "notes_on_the_results": {"notes": ["Within 1.5 eV of the Fermi level the density of states, per eV and atom and averaged over about 0.1 eV, is highest (0.56) at +1.35 eV. Within 1.5 eV of the Fermi level it is lowest (0.24) at the lower end of that range."]}, "run_times": {"this_property": ["Our DFT code, r²SCAN single point with density of states, 2 runs (20 atoms, 6×6×6 k-mesh, 12×12×12 k-mesh for the density of states, spin-polarised): 4.6 min each on 16 vCPUs (AMD EPYC).", "Of these, the runs added for the analysis of the shells (methods run: r²SCAN) used 74 vCPU-minutes.", "Of these, the runs added for the analysis of the Fermi level (methods run: r²SCAN) used 73 vCPU-minutes.", "A calculation may also rest on runs that weren't added for it."]}}